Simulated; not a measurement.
{"formula": "AgGa(SO4)2", "space_group": "C2/m", "property": "band gap under pressure", "method": {"name": "r²SCAN, from cells of slightly less and more volume with the shape and atoms relaxed, at 0 K", "program": "dft", "known_error": "In our tests of r²SCAN on nine mostly stiff crystals without moments, the gap's dE/d ln V was on average 1.0 eV from the measured one and its dE/dP 7 meV per GPa, though a soft crystal's error per GPa can be many times that."}, "notes": ["The remaining notes are on the crystal's structure and ground state.", "r²SCAN puts Cu's and Ag's filled d levels too high, so such a compound's gap is typically 0.8 to 1.5 eV too narrow, and can close."], "caution": "Some of these results are doubtful; see the notes after them.", "values": {"gap_slope_with_pressure_meV_per_GPa": 64.7, "gap_slope_with_log_volume_eV": -2.51, "least_direct_gap_slope_with_log_volume_eV": null, "hydrostatic_bulk_modulus_GPa": 38.8}, "structure": {"cell": {"a": 7.945, "b": 5.131, "c": 7.265, "beta": 91.77}, "sites": [["Ag", "2a", 0, 0, 0], ["Ga", "2c", 0, 0, 0.5], ["S", "4i", 0.3608, 0, 0.7129], ["O", "4i", 0.2386, 0, 0.5553], ["O", "4i", 0.2874, 0, 0.8919], ["O", "8j", 0.0291, 0.2645, 0.3056]], "relaxed_in": "r²SCAN", "starting_structure": "a calculated one from the Materials Project"}, "ground_state": {"method": "r²SCAN", "program": "dft", "energy_above_hull_meV_per_atom": 0, "band_gap_eV": 3.51, "magnetic_order": "none"}, "notes_on_the_results": {"notes": ["With 2% less and more volume (steps of 0.02 in ln V), and the shape and atoms relaxed, the pressure changes by +0.88 and −0.68 GPa, which is a bulk modulus of 38.8 GPa. Each 1% of volume changes a by 0.32%, b by 0.03% and c by 0.61%, and the angles too.", "The r²SCAN gap changes by +57 meV when squeezed and by −43 meV when stretched, so dE/d ln V is −2.51 eV and dE/dP is 64.7 meV per GPa.", "The least direct gap changes by −53 meV when squeezed and by +13 meV when stretched. Those make no single slope. The squeezed side alone gives a dE/d ln V of 2.64 eV and the stretched side 0.65, and neither counts as a result."]}, "run_times": {"this_property": ["r²SCAN relaxation in a fixed cell, 9 runs (12 atoms, 288 k-points): from 11 s (2 steps) to 20 s (6 steps) on 16 vCPUs (AMD EPYC), summing to 2.4 min.", "r²SCAN single point with band energies, 3 runs (12 atoms, 60 k-points): from 11 s (bands at 44 k-points) to 12 s (bands at 55 k-points) on 4 vCPUs (AMD EPYC), summing to 34 s.", "Together these used 40 vCPU-minutes."]}}